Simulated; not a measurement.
{"formula": "C14H11FN2OS", "space_group": "P-1", "property": "effective masses", "method": {"name": "r²SCAN+rVV10 without spin–orbit coupling or phonons, as the bare bands' conductivity masses, averaged over each edge's carriers at 300 K", "program": "The DFT code and BoltzTraP2 26.3.1"}, "notes": ["A carrier's mass is the harmonic mean over directions.", "The distance to the next band is the least at one k-point, among the states within 0.1 eV of the edge.", "A density-of-states mass gives the effective density of states at 300 K, and can lie under the conductivity mass where a band isn't parabolic.", "Values are capped at 50 mₑ. A heavier mass is only rough, and the interpolation's noise can make it far too light.", "Coordinates of k are in the reciprocal axes of the conventional cell.", "The remaining notes are on the crystal's structure and ground state.", "In a crystal of molecules, the gap in r²SCAN+rVV10 was typically 35 to 45% narrower than by G₀W₀ in our tests."], "caution": "The crystal's structure or ground state is in some doubt; see the notes after the results.", "values": {"electron_mass_mₑ": 6.6, "electron_masses_by_direction_mₑ": {"at 3° from the normal to the bc plane": 3.2, "at 6° from c": 11, "at 6° from the normal to the ac plane": 21}, "electron_density_of_states_mass_mₑ": 4.7, "effective_density_of_conduction_states_at_300_K_per_cm3": 2.5e+20, "conduction_bottom_at": "zone-boundary point k = (0.5, 0, −0.5)", "distance_to_the_next_conduction_band_eV": 0.04, "hole_mass_mₑ": 16, "hole_masses_by_direction_mₑ": {"at 18° from [10−1]": 8.1, "at 28° from [101]": 21, "at 11° from b": "over 50"}, "hole_density_of_states_mass_mₑ": 8.2, "effective_density_of_valence_states_at_300_K_per_cm3": 5.9e+20, "valence_top_at": "zone-boundary point k = (0.5, −0.5, 0)", "distance_to_the_next_valence_band_eV": 0.17}, "structure": {"cell": {"a": 5.309, "b": 9.757, "c": 12.192, "alpha": 87.42, "beta": 92.7, "gamma": 94.33}, "sites": [["C", "2i", 0.0133, 0.2392, 0.3807], ["C", "2i", 0.0314, 0.0273, 0.6962], ["C", "2i", 0.0651, 0.7324, -0.0042], ["C", "2i", 0.0631, 0.3984, 0.8413], ["C", "2i", 0.1078, 0.3586, 0.9514], ["C", "2i", 0.1555, 0.6525, 0.2157], ["C", "2i", 0.1583, 0.0666, 0.2668], ["C", "2i", 0.1726, 0.8574, 0.5842], ["C", "2i", 0.1825, 0.1996, 0.3059], ["C", "2i", 0.2, 0.99, 0.6208], ["C", "2i", 0.2839, 0.7834, 0.0521], ["C", "2i", 0.3277, 0.743, 0.1618], ["C", "2i", 0.3374, 0.4952, 0.6941], ["C", "2i", 0.3866, 0.2957, 0.2621], ["H", "2i", 0.0199, 0.3423, 0.4106], ["H", "2i", 0.0281, 0.7638, 0.9106], ["H", "2i", 0.0472, 0.1314, 0.7244], ["H", "2i", 0.1902, 0.6228, 0.3012], ["H", "2i", 0.2787, 0.3979, 0.9951], ["H", "2i", 0.2898, 0.0381, 0.2081], ["H", "2i", 0.3203, 0.5728, 0.8415], ["H", "2i", 0.3482, 0.0622, 0.5903], ["H", "2i", 0.4209, 0.8522, 0.01], ["H", "2i", 0.4213, 0.399, 0.4079], ["H", "2i", 0.4984, 0.7809, 0.2066], ["O", "2i", 0.4666, 0.282, 0.1704], ["N", "2i", 0.2409, 0.4958, 0.7935], ["N", "2i", 0.4807, 0.3988, 0.3294], ["S", "2i", 0.2634, 0.3785, 0.5995], ["F", "2i", 0.3348, 0.8196, 0.5112]], "relaxed_in": "r²SCAN+rVV10", "starting_structure": "a measured one from the Crystallography Open Database"}, "ground_state": {"method": "r²SCAN+rVV10", "program": "dft", "energy_above_hull_meV_per_atom": 234, "magnetic_order": "none"}, "notes_on_the_results": {"notes": ["Holes, whose edge lies at the zone-boundary point k = (0.5, −0.5, 0): 8.08 mₑ at 18° from [10−1], 21.1 at 28° from [101] and 54 at 11° from b, with a harmonic mean of 15.8. Their density-of-states mass, with all bands and valleys, is 8.20 mₑ. At the edge's own wavevector, the next band lies 0.20 eV lower. Among the states within 0.1 eV of the edge, that vertical distance falls to about 0.17 eV.", "The remaining notes are on the crystal's structure and ground state.", "Its volume ends 7% smaller and its cell's a ends 6% shorter than in the measured structure from which it began. The calculation leaves out thermal and zero-point expansion."], "on_the_method": {"known_error": "We have no test on crystals of molecules or on bands as narrow as its electrons' and holes', whose masses depend strongly on the functional, and whose real carriers often hop as small polarons."}}, "run_times": {"this_property": ["r²SCAN+rVV10 single point with band energies, 4 runs (60 atoms, 16 k-points): from 33 s (bands at 50 k-points) to 98 s (bands at 320 k-points) on 16 vCPUs, summing to 3.4 min.", "BoltzTraP2, band interpolation and Boltzmann transport (60 atoms, 5 bands, 286 irreducible k-points): 3 s on 4 vCPUs (Intel Xeon).", "Together these used 54 vCPU-minutes."]}}